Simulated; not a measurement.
{"formula": "Co2VGe", "space_group": "P6_3/mmc", "property": "electric field gradients and quadrupole couplings", "method": {"name": "r²SCAN", "program": "dft", "known_error": "In our tests on 74 crystals, none a known magnet or with a U, 83 quadrupole couplings lay typically 10% from the measured ones, but small ones can be far off, and in four salts with nearly degenerate d orbitals Fe's Mössbauer splittings were mostly 1.6 to 3 times too large."}, "notes": ["The gradients are for atoms at rest. Vzz is the tensor's principal value of largest size. A coupling is the size of eQVzz/h, for the isotope's tabulated quadrupole moment Q (Stone, IAEA, INDC(NDS)-0833, 2021).", "The gradients are those of the magnetic state, whose order, uneven filling of the orbitals or slight distortion can give a site a gradient or an asymmetry that the structure's symmetry forbids. Where it makes a site's atoms differ, the largest is given. An NQR line leaves out the hyperfine field of that order, which would split it.", "The remaining notes are on the crystal's structure and ground state.", "r²SCAN puts the magnetic metals Cr, Fe and Co too low in energy beside many of their compounds, so one that has been made can seem unstable, most of all where that element is among its competing phases.", "r²SCAN can give a metal moments that are too large, or that the real one lacks, and can choose the wrong order."], "caution": "Some of these results are doubtful; see the notes after them.", "structure": {"cell": {"a": 3.872, "c": 7.51}, "sites": [["Co", "4f", "1/3", "2/3", 0.5927], ["V", "2c", "1/3", "2/3", 0.25], ["Ge", "2a", 0, 0, 0]], "relaxed_in": "r²SCAN", "starting_structure": "a calculated one from the Open Quantum Materials Database"}, "values": {"sites": {"Co": {"Vzz_1e21_V_per_m2": -2.53, "asymmetry": 0.09, "isotope": "59Co", "quadrupole_coupling_size_MHz": 25.7, "highest_NQR_line_MHz": 5.5}, "V": {"Vzz_1e21_V_per_m2": -3.65, "asymmetry": 0.23, "Vzz_axis": "along c (towards a neighbouring Co)", "isotope": "51V", "quadrupole_coupling_size_MHz": 4.59, "highest_NQR_line_MHz": 0.977}, "Ge": {"Vzz_1e21_V_per_m2": 11.9, "asymmetry": 0.07, "isotope": "73Ge", "quadrupole_coupling_size_MHz": 56.6, "highest_NQR_line_MHz": 9.43}}}, "ground_state": {"method": "r²SCAN", "program": "dft", "energy_above_hull_meV_per_atom": 163, "magnetic_order": "antiferromagnetic"}, "notes_on_the_results": {"notes": ["By Löwdin's projections, V's d orbitals hold 3.90 electrons, and dxy + dx²−y² − (dxz + dyz)/2 − dz² is −0.07, with z along the axis of Vzz. These counts move charge from anions to cations, so they compare only between sites with like neighbours, and to about 0.03 electron. A positive imbalance makes Vzz more positive, but uneven p orbitals, which aren't counted, often outweigh it.", "At Co and Ge, a coarser mesh of k-points may change the gradient by up to a quarter, or by 0.04 × 10²¹ V/m² where it is small.", "The remaining notes are on the crystal's structure and ground state.", "Another structure of this formula, one from the Materials Project in space group Fm-3m, lies 125 meV per atom below the crystal.", "In its magnetic order, a distortion strains the crystal by up to 0.3% and shifts atoms by up to 0.03 Å, which is averaged out in the structure that is given."]}, "run_times": {"this_property": ["r²SCAN single point with electric field gradients, 2 runs (16 atoms, spin-polarised): 64 s (450 k-points) and 1.9 min (980 k-points) on 16 vCPUs (Intel Xeon).", "r²SCAN single point (16 atoms, 686 k-points, spin-polarised): 86 s on 16 vCPUs (Intel Xeon).", "Together these used 70 vCPU-minutes."]}}